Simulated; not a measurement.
{"formula": "MnPtGa", "space_group": "P6_3/mmc", "property": "relaxed structure and ground state", "method": {"name": "BEEF-vdW", "program": "VASP 6.6.1", "in_general": "The crystal is relaxed with density functional theory in VASP, a plane-wave PAW code, using BEEF-vdW, a nonlocal van der Waals functional that was trained on molecules, solids and surfaces, with spin. DFT starts from a learned potential's guess (PET-MAD or PET-OMat) where that lies near the starting structure, and from the starting structure too where the guess goes far. A few collinear magnetic orders are tried wherever a moment survives, and the relaxation keeps the starting symmetry unless such an order lowers it. All this is at 0 K, for perfectly ordered crystals, without zero-point energy, spin–orbit coupling or a Hubbard U. VASP gives the energies, forces and stresses, and our own optimiser moves the atoms and the cell, with the stress corrected for the finite cutoff."}, "structure": {"cell": {"a": 4.384, "c": 5.604}, "sites": [["Mn", "2a", 0, 0, 0], ["Pt", "2c", "1/3", "2/3", 0.25], ["Ga", "2d", "1/3", "2/3", 0.75]], "relaxed_in": "BEEF-vdW", "starting_structure": "a measured one from the Crystallography Open Database", "before_relaxation": {"space_group": "P6_3/mmc", "cell": {"a": 4.328, "c": 5.576}, "sites": [["Mn", "2a", 0, 0, 0], ["Pt", "2c", "1/3", "2/3", 0.25], ["Ga", "2d", "1/3", "2/3", 0.75]]}}, "values": {"volume_Å3_per_atom": 15.55, "density_g_per_cm3": 11.38, "formation_energy_eV_per_atom": -0.479, "band_gap_eV": 0.0, "magnetic_order": "antiferromagnetic", "net_spin_moment_μB_per_formula_unit": 0.0, "largest_atomic_spin_moment_μB": 3.81}, "measured": ["Measured at an unlisted temperature: a = 4.328 Å and c = 5.576 Å (Journal of the Less-Common Metals 99, 125, 1984; COD 1523336). The relaxed volume is 3.1% larger."], "notes_on_the_results": {"notes": ["Relaxed MnPtGa: space group P6_3/mmc, 6 atoms in the primitive cell, 15.55 Å³ per atom, 11.38 g/cm³", "Neighbours: Mn has 2 Mn at 2.80 Å, 6 Pt at 2.89 Å and 6 Ga at 2.89 Å. Pt has 5 Ga (3 at 2.53 and 2 at 2.80 Å) and 6 Mn at 2.89 Å. Ga has 5 Pt (3 at 2.53 and 2 at 2.80 Å) and 6 Mn at 2.89 Å. The shortest Pt–Pt distance is 3.78 Å and Ga–Ga 3.78 Å.", "Formation energy: −0.479 eV per atom, from α-Mn (space group I-43m, taken as ferrimagnetic, unlike the real metal), fcc Pt (space group Fm-3m, ferromagnetic in BEEF-vdW, unlike the real metal) and α-Ga (space group Cmce).", "Magnetism: undecided, since the lowest states are too close to rank with confidence. One has a net moment of 3.9 μB per formula unit, and the results here are for another, which is antiferromagnetic, with no net moment. Spins are opposed in half of the Mn–Mn pairs at 2.80 Å. The spins form (001) layers 2.8 Å apart, two up and two down. The moments within atomic spheres, whose radii are about 0.4 of each atom's shortest bond and so grow with it, are Mn ±3.81; Pt ±0.12 and 0.00; Ga ±0.06 and 0.00 μB.", "This is the lowest state found from seven collinear starts. On the structure relaxed from parallel spins, rougher runs with fewer k-points give the states these energies in meV per Mn, by the share of Mn–Mn pairs that are opposed: parallel, 0; this order (half at 2.81 Å and none at 4.38 Å), +4.6; all at 2.81 Å and none at 4.38 Å, +6.4; none at 2.81 Å and 1/3 at 4.38 Å, +14.1. With each relaxed and with the full k-points, this state lies 3.6 meV per Mn below parallel spins. The list leaves out further states, from +52 up.", "Band gap (BEEF-vdW): none, so it is a metal. The density of states at the Fermi level, averaged over about 0.1 eV, is 0.46 per eV per atom."]}, "run_times": {"this_calculation": ["VASP, BEEF-vdW single point, 13 runs (spin-polarised): from 46 s (6 atoms, 294 k-points, light settings) to 8.4 min (12 atoms, 240 k-points) on 16 vCPUs, summing to 42 min.", "VASP, BEEF-vdW single point (24 atoms, 96 k-points, spin-polarised, light settings): 10 min on 32 vCPUs (AMD EPYC).", "The learned potential PET-OMat, finite-difference Hessian to precondition DFT's relaxation, 6 runs: from 9 s (6 atoms) to 10 s (12 atoms) on 4 vCPUs (AMD EPYC), summing to 57 s.", "VASP, BEEF-vdW relaxation, 6 runs (spin-polarised): from 3.8 min (6 atoms, 294 k-points, 3 steps) to 56 min (12 atoms, 240 k-points, 3 steps) on 16 vCPUs, summing to 1.8 h.", "VASP, BEEF-vdW single point with band energies (12 atoms, 324 k-points, bands at 71 k-points, spin-polarised): 11 min on 16 vCPUs (AMD EPYC).", "Together these used 48 vCPU-hours."]}}